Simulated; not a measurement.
{"formula": "CuI", "space_group": "F-43m", "property": "the optical frequencies, with the atoms that move in each", "method": {"name": "lattice dynamics at Γ, starting from the crystal as relaxed in MS2", "program": "VASP 6.6.1", "run_in": "MS2", "as_run": ["VASP calculated the vibrations at Γ from displacements in MS2, for the relaxed crystal."], "in_general": "The harmonic frequencies at the zone centre of the primitive cell are calculated in the ground state's own method and magnetic order, for a metal or an insulator. They leave out the longitudinal shift, anharmonicity and the rest of the zone, so they can't show that a crystal is stable. Against 15 or more crystals' measurements, r²SCAN's and HSE06's highest frequency was typically 2 or 3% off, more if soft. Our DFT code gives the force constants, or VASP the forces on displaced atoms, from which our own scripts take them. The scripts impose the crystal's symmetry and the acoustic sum rule, and find the modes."}, "notes": ["VASP calculated the vibrations at Γ from displacements in MS2, for the relaxed crystal."], "structure": {"cell": {"a": 5.971}, "sites": [["Cu", "4a", 0, 0, 0], ["I", "4c", 0.25, 0.25, 0.25]], "relaxed_in": "MS2", "starting_structure": "a measured one from the Crystallography Open Database"}, "values": {"lowest_optical_vibration_at_Γ_in_cm⁻¹": 134, "highest_vibration_at_Γ_without_the_longitudinal_shift_in_cm⁻¹": 134}, "notes_on_the_results": {"notes": ["Optical vibrations at Γ in cm⁻¹: 134 (×3). Its kinetic energy is 67% Cu and 33% I. In a polar crystal these are the transverse frequencies.", "Each element's frequency in cm⁻¹, if one of its atoms moved in every primitive cell, all in step, with the other atoms held, as a root mean square over sites and directions: Cu 110 and I 78. The root mean square of all the frequencies at Γ, with the three acoustic ones as zero, is 95 cm⁻¹."]}, "run_times": {"this_calculation": ["VASP, MS2 forces in one displaced cell for Γ phonons, 2 runs (2 atoms, 432 k-points): 32 to 46 s each on 16 vCPUs."]}}